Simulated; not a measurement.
{"title": "Later ligand exchange, on hydroxylated α-Al₂O₃(0001), with 15.3 bridging OH per nm²: first SiH₂Cl₂ binds at O–H and loses Cl as HCl; and in this step the grafted group loses Cl as HCl to another O–H", "sort": "later ligand exchange", "process": "Steps of this sort occur in a precursor's half-cycle of atomic layer deposition. These molecules and this surface are one of many combinations that were calculated for comparison, and need not be a working process.", "equation": "O–H* + O–SiH₂Cl* → (O)₂SiH₂* + HCl", "notation": "A star marks what is bound to the surface. The atoms before a grafted atom count the surface's hydrogens that its ligands have taken, and it may be bonded to more.", "surface": "hydroxylated α-Al₂O₃(0001), with 15.3 bridging OH per nm², carrying the product of O–H* + SiH₂Cl₂ → O–SiH₂Cl* + HCl. Its Si atom is bonded to one O of the face's own", "molecules": ["SiH₂Cl₂, dichlorosilane (DCS)", "HCl, hydrogen chloride"], "series": [{"series": "on several surfaces: first SiH₂Cl₂ binds at X–H and loses Cl as HCl; and in this step the grafted group loses Cl as HCl to another X–H", "what_changes": "the surface", "here": "hydroxylated α-Al₂O₃(0001), with 15.3 bridging OH per nm²"}, {"series": "on hydroxylated α-Al₂O₃(0001), with 15.3 bridging OH per nm²: first SiH₂L₂ binds at O–H and loses L as HL; and in this step the grafted group loses L as HL to another O–H", "what_changes": "the ligand L", "here": "Cl"}, {"series": "on hydroxylated α-Al₂O₃(0001), with 15.3 bridging OH per nm²: first a precursor of Si binds at O–H and loses Cl as HCl; and in this step the grafted group loses Cl as HCl to another O–H", "what_changes": "the rest of the precursor", "here": "SiH₂Cl₂"}, {"series": "on hydroxylated α-Al₂O₃(0001), with 15.3 bridging OH per nm²: SiH₂Cl₂ loses one Cl after another, the first as it arrives from the gas", "what_changes": "the number of ligands already lost", "here": 1}], "method": {"slab": "The slab was cut from the bulk crystal, with 4 Al–O₃–Al layers, of which the lowest is held. Each outer Al was replaced by three H. Its back is bare and relaxed. The cell has r²SCAN+rVV10's own lattice constants. For this record DFT relaxed all but the 35 held atoms of the slab's 157 (Al₄₉SiH₂₂O₈₄Cl), in a periodic cell of 12.58 by 12.58 Å at 120° (1.37 nm²) that is 22.5 Å high.", "dft": "Plane-wave PAW DFT in our DFT code, with a cutoff of 540 eV (around which the plane waves fade out), the Γ point alone, Gaussian smearing of 0.01 eV and a dipole correction. Each gas is one molecule in a box, at the same cutoff. Structures were converged on r²SCAN+rVV10's own forces, to 0.03 eV/Å unless a doubt says otherwise, by our optimiser, in which a learned potential only chooses the next point. Each energy is then a single point with a search for lower electronic states, magnetic ones included. The values in HSE06-D3(BJ), rev-vdW-DF2, RPBE and ωB97M-V are such single points on r²SCAN+rVV10's structures, and not those methods' own minima or saddles. RPBE has no dispersion term, so can put a state that dispersion binds, as it does a large adsorbed molecule, far too high.", "search": "Paths were searched with the potential PET-MAD (PET-MAD-S 1.6, learned from r²SCAN without spin), with D3(BJ) added. From 9 choices of reacting atoms it relaxed 198 poses with the bonds half made, tried to climb from 23 of them to saddles, and drove the bonds from 20 other starts, and found 27 paths, repeats included. The choices were of these sorts: at an OH bonded to two Al, with that group's own hydrogen; at an OH bonded to two Al, with the proton of a neighbour, an OH bonded to two Al. A second learned potential made 144 further searches for saddles. 5 of the lowest paths were then tried in DFT. The record gives one that runs downhill from the gas if there is one, and otherwise the lowest, preferring those without side reactions. Each saddle has a negative curvature in DFT, and was followed down on both sides. A lower path, or another reaction altogether, may exist.", "zero_point_terms": "They are harmonic, from the vibrations of 9 atoms at and around the reacting bonds, with all the others held. Each is for r²SCAN+rVV10's own states, and needn't suit a method whose value is between others.", "warnings": "The optimiser's points go through the program's interface for dynamics, which can warn of a trajectory's energy whenever the search jumps to an unrelated structure. A real change of electronic state at a given structure shows against its single point, and is then listed as a doubt."}, "known_errors": ["This sort of step missed our check against measurements. Against 4 measured apparent activation energies, of silanes with silica's OH and of water with Al–CH₃, with zero-point terms added, r²SCAN+rVV10 was off by 0.27 eV on average (31% of their mean size), and too low in 2. On the same structures the error was 0.26 eV (30%) in HSE06-D3(BJ), 0.28 eV (33%) in rev-vdW-DF2, 0.48 eV (56%) in RPBE. Of 5 differences over 0.3 eV between those cases, r²SCAN+rVV10 had the right sign in 3, and was off by 0.45 eV (55%) on average. One reference was measured in supercritical CO₂, and one is our slope through two measured rates. No barrier of a metal precursor, or on a nitride, was checked. As a rough test of energies, one molecule's ligand exchanges in r²SCAN+rVV10 released this share of a whole cycle's measured heat, which includes the film's condensation: 72% for Al₂O₃.", "In 97 random steps of this kind, searched with one potential, a second search with twice the tries found a path more than 0.1 eV lower, or one with no barrier, in 16, where barriers averaged 0.9 eV. Three slower ones hadn't ended, and neither search can find a mechanism that wasn't among its routes.", "On our structures, mostly of non-metals, VASP's single points repeated 133 of r²SCAN+rVV10's barriers to 0.008 eV on average (1% of their mean size), and 159 reaction energies to 0.012 eV (1%). A finer k-mesh moved such values by under 0.01 eV on average (under 1%), and by 0.17 eV at most.", "Energies are electronic ones, extrapolated to no smearing, with no zero-point, thermal or entropy terms and no spin–orbit coupling. They hold for this slab and coverage, and the slab's size wasn't varied for this case."], "reacting_bonds": {"site_and_mechanism": "at an OH bonded to two Al, with that group's own hydrogen", "bonds_to_form": ["H140–Cl157", "Si154–O121"], "bonds_to_break": ["O121–H140", "Si154–Cl157"]}, "outcome": "Three saddles were found on the path. The path's largest rise is from the surface before the step to the products apart.", "values": [{"quantity": "barrier", "definition": "The energy of saddle 2 less that of the surface before the step. It's the path's largest rise from a minimum to a later saddle. The path itself starts 0.05 eV above the latter, and no barrier between those two was calculated. In ωB97M-V, another of the path's saddles or minima gives a larger value, which is the one given.", "eV": {"r²SCAN+rVV10": 0.52, "HSE06-D3(BJ)": 0.47, "rev-vdW-DF2": 0.5, "RPBE": 0.62, "ωB97M-V": 0.57}, "agreement": "The slab's 4 methods with dispersion span 0.10 eV, or 19% of r²SCAN+rVV10's value.", "zero_point_term_to_add_eV": {"r²SCAN+rVV10": -0.03}}, {"quantity": "reverse barrier, out of an earlier well", "definition": "The energy of saddle 2 less that of intermediate 2. It's the largest such rise on the way back from the path's end. Intermediate 2 comes before the step's own change is complete, and from the path's end back to it the largest rise is only 0.03 eV in r²SCAN+rVV10.", "eV": {"r²SCAN+rVV10": 0.18, "HSE06-D3(BJ)": 0.19, "rev-vdW-DF2": 0.15, "RPBE": 0.15, "ωB97M-V": 0.15}, "agreement": "The slab's 4 methods with dispersion span 0.04 eV, or 22% of r²SCAN+rVV10's value.", "zero_point_term_to_add_eV": {"r²SCAN+rVV10": -0.01}}, {"quantity": "largest rise", "definition": "Each method's own largest rise from one state to a later one, between the reactants and the products, among the states that it calculated. In r²SCAN+rVV10 it's from the surface before the step to the products apart.", "eV": {"r²SCAN+rVV10": 0.82, "HSE06-D3(BJ)": 0.8, "rev-vdW-DF2": 0.73, "RPBE": 0.62, "ωB97M-V": 0.77}, "agreement": "The slab's 4 methods with dispersion span 0.09 eV, or 11% of r²SCAN+rVV10's value.", "zero_point_term_to_add_eV": {"r²SCAN+rVV10": -0.15}}, {"quantity": "reaction energy", "definition": "The energy of the products apart less that of the surface before the step. It's negative where the step releases energy. The surface after was relaxed from this path's end, and may not be in its lowest form.", "eV": {"r²SCAN+rVV10": 0.82, "HSE06-D3(BJ)": 0.8, "rev-vdW-DF2": 0.73, "RPBE": 0.39, "ωB97M-V": 0.77}, "agreement": "The slab's 4 methods with dispersion agree on the sign, and span 0.09 eV, or 11% of r²SCAN+rVV10's value. RPBE, without dispersion, has the same sign as r²SCAN+rVV10.", "zero_point_term_to_add_eV": {"r²SCAN+rVV10": -0.15}}, {"quantity": "reaction energy to the lowest product found", "definition": "The same equation's energy, to the lowest product of a separate search over sites and conformers, which a learned potential proposed and DFT relaxed. No path to that product was calculated. This case's series take this value. Its route or site, before it relaxed: with the Si set on three O of the face's, in a search over the places beside its anchor. In it O133 is bonded to Si154, Al107 and Al105; Si154 is bonded to H155, H156, O114 and O133.", "eV": {"r²SCAN+rVV10": 0.76, "HSE06-D3(BJ)": 0.76, "rev-vdW-DF2": 0.69, "RPBE": 0.41, "ωB97M-V": 0.71}, "agreement": "The slab's 4 methods with dispersion agree on the sign, and span 0.07 eV, or 9% of r²SCAN+rVV10's value. RPBE, without dispersion, has the same sign as r²SCAN+rVV10."}, {"quantity": "reaction energy before anything leaves", "definition": "The energy of the path's end less that of the surface before the step.", "eV": {"r²SCAN+rVV10": 0.45, "HSE06-D3(BJ)": 0.43, "rev-vdW-DF2": 0.42, "RPBE": 0.46, "ωB97M-V": 0.44}, "agreement": "The slab's 4 methods with dispersion agree on the sign, and span 0.03 eV, or 7% of r²SCAN+rVV10's value. RPBE, without dispersion, has the same sign as r²SCAN+rVV10.", "zero_point_term_to_add_eV": {"r²SCAN+rVV10": -0.1}}, {"quantity": "desorption energy of what leaves", "definition": "The energy of the products apart less that of the path's end. It includes the surface's relaxation afterwards, and no barrier to it was searched for.", "eV": {"r²SCAN+rVV10": 0.37, "HSE06-D3(BJ)": 0.37, "rev-vdW-DF2": 0.31, "RPBE": -0.08, "ωB97M-V": 0.33}, "agreement": "The slab's 4 methods with dispersion agree on the sign, and span 0.06 eV, or 16% of r²SCAN+rVV10's value. RPBE, without dispersion, has the opposite sign to r²SCAN+rVV10.", "zero_point_term_to_add_eV": {"r²SCAN+rVV10": -0.05}}], "rate_constants": {"about": "log₁₀ of rates in s⁻¹ over one saddle at one site, by harmonic transition-state theory. Each takes its method's energies, and r²SCAN+rVV10's quantum vibrations of the atoms that the zero-point terms cover, with those under 50 cm⁻¹ raised to that. The spread is that of the methods with dispersion. It isn't the whole error, since tunnelling, other paths, anharmonic motion and the other atoms' entropy are left out. None is given where a barrier is too low for the theory, or from a molecule that the method binds by under 3kT. They haven't been checked against measurements, and aren't rates of growth or etching.", "tables": [{"of": "From the surface before the step over saddle 2. In ωB97M-V another saddle or minimum gives a larger rise, so there the step is probably slower. The products lie above this saddle, so the whole step can be far slower.", "rates": [{"celsius": 100, "log10_per_second": {"r²SCAN+rVV10": 5.6, "HSE06-D3(BJ)": 6.3, "rev-vdW-DF2": 5.9, "RPBE": 4.2, "ωB97M-V": 5.5}, "spread_in_decades": 0.8}, {"celsius": 200, "log10_per_second": {"r²SCAN+rVV10": 7.0, "HSE06-D3(BJ)": 7.5, "rev-vdW-DF2": 7.2, "RPBE": 5.9, "ωB97M-V": 6.9}, "spread_in_decades": 0.6}, {"celsius": 300, "log10_per_second": {"r²SCAN+rVV10": 7.9, "HSE06-D3(BJ)": 8.3, "rev-vdW-DF2": 8.1, "RPBE": 7.0, "ωB97M-V": 7.8}, "spread_in_decades": 0.5}, {"celsius": 400, "log10_per_second": {"r²SCAN+rVV10": 8.5, "HSE06-D3(BJ)": 8.9, "rev-vdW-DF2": 8.7, "RPBE": 7.8, "ωB97M-V": 8.5}, "spread_in_decades": 0.4}]}, {"of": "Backwards from intermediate 2 over saddle 2.", "rates": [{"celsius": 100, "log10_per_second": {"r²SCAN+rVV10": 10.1, "HSE06-D3(BJ)": 9.9, "rev-vdW-DF2": 10.4, "RPBE": null, "ωB97M-V": 10.4}, "spread_in_decades": 0.5}, {"celsius": 200, "log10_per_second": {"r²SCAN+rVV10": 10.6, "HSE06-D3(BJ)": 10.4, "rev-vdW-DF2": 10.8, "RPBE": null, "ωB97M-V": 10.8}, "spread_in_decades": 0.4}, {"celsius": 300, "log10_per_second": {"r²SCAN+rVV10": 10.9, "HSE06-D3(BJ)": 10.8, "rev-vdW-DF2": 11.1, "RPBE": null, "ωB97M-V": 11.1}, "spread_in_decades": 0.3}, {"celsius": 400, "log10_per_second": {"r²SCAN+rVV10": 11.1, "HSE06-D3(BJ)": 11.0, "rev-vdW-DF2": 11.3, "RPBE": null, "ωB97M-V": 11.3}, "spread_in_decades": 0.3}]}]}, "notes": ["Where two minima follow each other on the path, the saddle between them wasn't located. They can differ in conformation or in bonding."], "states": {"about": "All of these are r²SCAN+rVV10's, unless a key names another method. An atom's number is its place in the cell, and a bonded neighbour is any atom within about 1.3 times the sum of the covalent radii, which at a saddle can be a mere contact. Energies count from the surface before the step, with any arriving gas far away. An imaginary wavenumber is from DFT's curvature along a direction that the optimiser's model gave, so its size is a lower limit. Stiff vibrations are the harmonic ones above 1300 cm⁻¹, of the atoms around the reacting bonds alone. A slab's gap and edges are those of the whole thin slab at its k-points, surface states and underside included, so they aren't the material's own. Where a molecule has no bound empty level, its LUMO is a state of its box. The dipole is the whole cell's, and is positive where its positive end is on top.", "in_order": [{"state": "the surface before the step", "is": "a minimum", "energy_eV": 0.0, "lengths_Å": {"H140–Cl157": 4.05, "Si154–O121": 3.15, "O121–H140": 0.96, "Si154–Cl157": 2.09}, "stiff_vibrations_per_cm": [2214, 2243, 3828], "bonded_neighbours_Å": {"O121": "H140 0.96, Al107 1.81, Al100 1.89", "H140": "O121 0.96", "Si154": "H155 1.48, H156 1.48, O114 1.61, Cl157 2.09", "Cl157": "Si154 2.09"}, "bader_charges_e": {"O121": -1.46, "H140": 0.58, "Si154": 3.01, "Cl157": -0.8}, "gap_eV": {"r²SCAN+rVV10": 5.26, "HSE06-D3(BJ)": 5.97}, "band_edges_from_the_vacuum_eV": {"r²SCAN+rVV10": {"highest_filled": -6.03, "lowest_empty": -0.76}, "HSE06-D3(BJ)": {"highest_filled": -6.78, "lowest_empty": -0.82}}, "dipole_e_Å": 0.49}, {"state": "the path's start", "is": "a minimum", "energy_eV": 0.05, "lengths_Å": {"H140–Cl157": 2.19, "Si154–O121": 3.41, "O121–H140": 0.96, "Si154–Cl157": 2.09}}, {"state": "saddle 1", "is": "a saddle", "energy_eV": 0.4, "lengths_Å": {"H140–Cl157": 2.58, "Si154–O121": 2.35, "O121–H140": 0.97, "Si154–Cl157": 2.15}, "angles_deg": {"O121–H140–Cl157": 100, "Si154–Cl157–H140": 71, "H140–O121–Si154": 105, "Cl157–Si154–O121": 81}, "imaginary_wavenumber_per_cm": 94, "stiff_vibrations_per_cm": [2155, 2238, 3711], "bonded_neighbours_Å": {"O121": "H140 0.97, Al107 1.85, Al100 1.95", "H140": "O121 0.97", "Si154": "H155 1.48, H156 1.49, O114 1.66, Cl157 2.15", "Cl157": "Si154 2.15"}, "bader_charges_e": {"O121": -1.48, "H140": 0.61, "Si154": 3.0, "Cl157": -0.8}, "gap_eV": {"r²SCAN+rVV10": 5.42, "HSE06-D3(BJ)": 6.16}, "dipole_e_Å": 0.15}, {"state": "intermediate 1", "is": "a minimum", "energy_eV": 0.28, "lengths_Å": {"H140–Cl157": 2.62, "Si154–O121": 2.0, "O121–H140": 0.98, "Si154–Cl157": 2.28}, "other_bonds_since_the_reactants": "O128–Si154 formed"}, {"state": "saddle 2", "is": "a saddle", "energy_eV": 0.52, "lengths_Å": {"H140–Cl157": 1.93, "Si154–O121": 1.78, "O121–H140": 1.01, "Si154–Cl157": 2.8}, "angles_deg": {"O121–H140–Cl157": 138, "Si154–Cl157–H140": 51, "H140–O121–Si154": 100, "Cl157–Si154–O121": 70}, "imaginary_wavenumber_per_cm": 99, "stiff_vibrations_per_cm": [2255, 2265, 2959], "bonded_neighbours_Å": {"O121": "H140 1.01, Si154 1.78, Al107 1.95, Al100 2.15", "H140": "O121 1.01", "Si154": "H156 1.47, H155 1.47, O114 1.65, O121 1.78", "Cl157": "none"}, "bader_charges_e": {"O121": -1.57, "H140": 0.62, "Si154": 3.03, "Cl157": -0.76}, "gap_eV": {"r²SCAN+rVV10": 5.02, "HSE06-D3(BJ)": 5.64}, "dipole_e_Å": -0.17}, {"state": "intermediate 2", "is": "a minimum", "energy_eV": 0.34, "lengths_Å": {"H140–Cl157": 1.96, "Si154–O121": 1.72, "O121–H140": 1.01, "Si154–Cl157": 3.56}, "stiff_vibrations_per_cm": [2246, 2288, 2870], "bonded_neighbours_Å": {"O121": "H140 1.01, Si154 1.72, Al107 1.97, Al100 2.37", "H140": "O121 1.01", "Si154": "H156 1.47, H155 1.48, O114 1.62, O121 1.72", "Cl157": "none"}, "bader_charges_e": {"O121": -1.56, "H140": 0.63, "Si154": 3.07, "Cl157": -0.77}, "gap_eV": {"r²SCAN+rVV10": 5.39, "HSE06-D3(BJ)": 6.08}, "dipole_e_Å": -0.02, "other_bonds_since_the_reactants": "Al100–O121 parted"}, {"state": "intermediate 3", "is": "a minimum", "energy_eV": 0.41, "lengths_Å": {"H140–Cl157": 1.8, "Si154–O121": 1.71, "O121–H140": 1.06, "Si154–Cl157": 3.45}, "other_bonds_since_the_reactants": "Al100–O121 parted"}, {"state": "saddle 3", "is": "a saddle", "energy_eV": 0.48, "lengths_Å": {"H140–Cl157": 1.46, "Si154–O121": 1.68, "O121–H140": 1.35, "Si154–Cl157": 3.32}, "angles_deg": {"O121–H140–Cl157": 168, "Si154–Cl157–H140": 36, "H140–O121–Si154": 98, "Cl157–Si154–O121": 57}, "imaginary_wavenumber_per_cm": 254, "stiff_vibrations_per_cm": [2219, 2270], "bonded_neighbours_Å": {"O121": "Si154 1.68, Al107 1.92, Al100 2.32", "H140": "Cl157 1.46", "Si154": "H156 1.47, H155 1.48, O114 1.62, O121 1.68", "Cl157": "H140 1.46"}, "bader_charges_e": {"O121": -1.6, "H140": 0.49, "Si154": 3.08, "Cl157": -0.6}, "gap_eV": {"r²SCAN+rVV10": 5.44, "HSE06-D3(BJ)": 6.23}, "dipole_e_Å": 0.07, "other_bonds_since_the_reactants": "Al100–O121 parted"}, {"state": "the path's end", "is": "a minimum", "energy_eV": 0.45, "lengths_Å": {"H140–Cl157": 1.32, "Si154–O121": 1.67, "O121–H140": 1.85, "Si154–Cl157": 3.48}, "stiff_vibrations_per_cm": [2200, 2246, 2436], "bonded_neighbours_Å": {"O121": "Si154 1.67, Al107 1.88, Al100 2.16", "H140": "Cl157 1.32", "Si154": "H156 1.48, H155 1.48, O114 1.62, O121 1.67", "Cl157": "H140 1.32"}, "bader_charges_e": {"O121": -1.67, "H140": 0.38, "Si154": 3.08, "Cl157": -0.42}, "gap_eV": {"r²SCAN+rVV10": 5.39, "HSE06-D3(BJ)": 6.11}, "dipole_e_Å": 0.28}, {"state": "the surface after the step", "is": "a minimum", "lengths_Å": {"Si154–O121": 1.65}, "stiff_vibrations_per_cm": [2177, 2218], "bonded_neighbours_Å": {"O121": "Si154 1.65, Al107 1.84, Al100 2.04", "Si154": "H156 1.48, H155 1.49, O114 1.63, O121 1.65, Al100 2.64"}, "bader_charges_e": {"O121": -1.7, "Si154": 3.09}, "gap_eV": {"r²SCAN+rVV10": 5.27, "HSE06-D3(BJ)": 5.95}, "band_edges_from_the_vacuum_eV": {"r²SCAN+rVV10": {"highest_filled": -5.93, "lowest_empty": -0.66}, "HSE06-D3(BJ)": {"highest_filled": -6.68, "lowest_empty": -0.73}}, "dipole_e_Å": 0.56}, {"state": "the leaving gas", "is": "a molecule of HCl", "lengths_Å": {"H140–Cl157": 1.28}, "stiff_vibrations_per_cm": [2970], "bonded_neighbours_Å": {"H140": "Cl157 1.28", "Cl157": "H140 1.28"}, "bader_charges_e": {"H140": 0.29, "Cl157": -0.29}, "homo_lumo_gap_eV": {"r²SCAN+rVV10": 7.77, "HSE06-D3(BJ)": 8.29}}]}, "structures": {"about": "Positions in Å of the reacting groups and the atoms that hold them, with the vacuum along +z. The slab is periodic in its plane, so two bonded atoms may be printed a cell apart. The minima and saddles are r²SCAN+rVV10's.", "the path's start": "Al100 1.81 5.16 11.41; Al107 -0.91 4.70 11.73; O114 1.60 6.70 12.75; O121 0.63 4.22 12.54; H140 0.83 4.35 13.47; Si154 1.62 6.95 14.35; H155 0.59 7.89 14.82; H156 2.94 7.35 14.88; Cl157 1.18 5.22 15.45", "saddle 1": "Al100 1.82 5.22 11.33; Al107 -0.90 4.70 11.73; O114 1.60 6.62 12.63; O121 0.66 4.40 12.68; H140 1.03 3.55 12.95; Si154 1.58 5.98 14.15; H155 0.27 6.32 14.73; H156 2.65 6.76 14.83; Cl157 1.96 4.18 15.27", "saddle 2": "Al100 1.86 5.22 11.24; Al107 -0.93 4.72 11.73; O114 1.56 6.62 12.60; O121 0.65 4.44 12.83; H140 0.77 3.61 13.39; Si154 1.35 5.66 13.93; H155 0.21 6.13 14.73; H156 2.57 5.69 14.75; Cl157 1.24 3.18 15.22", "saddle 3": "Al100 1.87 5.22 11.26; Al107 -0.90 4.71 11.78; O114 1.58 6.64 12.59; O121 0.55 4.44 13.00; H140 0.60 3.51 13.98; Si154 1.16 5.74 13.88; H155 0.11 6.41 14.68; H156 2.25 5.39 14.80; Cl157 0.67 2.75 15.22", "the path's end": "Al100 1.84 5.20 11.30; Al107 -0.89 4.71 11.77; O114 1.59 6.65 12.64; O121 0.59 4.43 12.88; H140 0.72 3.19 14.25; Si154 1.14 5.66 13.85; H155 0.07 6.26 14.67; H156 2.21 5.27 14.80; Cl157 0.75 2.59 15.42"}, "run_times": ["search for the lowest product with the learned potential PET-MAD and D3(BJ), 2 runs (157 to 159 atoms): 646 to 715 s each on 16 vCPUs (AMD EPYC).", "first guesses at the step's saddles with the learned potential PET-MAD and D3(BJ), 2 runs (157 to 159 atoms): 553 to 667 s each on 16 vCPUs (AMD EPYC, Intel Xeon).", "relaxations with a learned potential, and not DFT, 2 runs (155 to 157 atoms): 19 to 43 s each on one shared H100.", "checks of the proposed structures with the learned potential PET-MAD and D3(BJ), 3 runs (157 to 159 atoms): 34 to 164 s each on 8 vCPUs (AMD EPYC, Intel Xeon).", "r²SCAN+rVV10 relaxation in our DFT code, with the learned potential PET-MAD choosing the steps, 13 runs (154 to 157 atoms): 35 to 147 s each on 16 vCPUs (AMD EPYC, Intel Xeon).", "r²SCAN+rVV10 single point in our DFT code, with a search for lower electronic states, 21 runs (154 to 157 atoms): 46 to 185 s each on 16 vCPUs (AMD EPYC, Intel Xeon, Intel Xeon 6975P-C).", "r²SCAN+rVV10 relaxation of a molecule in our DFT code, with the learned potential PET-MAD choosing the steps, 2 runs (2 to 5 atoms): 17 to 56 s each on 8 vCPUs (AMD EPYC, Intel Xeon).", "r²SCAN+rVV10 single point of a molecule in our DFT code, with a search for lower electronic states, 2 runs (2 to 5 atoms): 23 to 59 s each on 8 vCPUs (AMD EPYC, Intel Xeon).", "relaxations with the learned potential PET-MAD and D3(BJ), 2 runs (155 to 157 atoms): 87 to 159 s each on 16 vCPUs (AMD EPYC).", "search for the step's paths with the learned potential PET-MAD and D3(BJ) (157 atoms): 5,917 s on 16 vCPUs (AMD EPYC).", "searches for saddles and their ends with a learned potential, and not DFT, 3 runs (157 atoms): 15 to 251 s each on one shared H100.", "turning groups about their bonds, with no energies: 2 s on 4 vCPUs (AMD EPYC).", "r²SCAN+rVV10 search for saddles and their ends in our DFT code, with the learned potential PET-MAD choosing the steps (157 atoms): 1,861 s on 16 vCPUs (AMD EPYC).", "rev-vdW-DF2 single point in our DFT code, with a search for lower electronic states, 3 runs (155 to 157 atoms): 36 to 125 s each on 16 vCPUs (AMD EPYC, Intel Xeon).", "RPBE single point in our DFT code, with a search for lower electronic states, 3 runs (155 to 157 atoms): 44 to 104 s each on 16 vCPUs (Intel Xeon).", "HSE06-D3(BJ) single point in our DFT code, with a search for lower electronic states, 2 runs (155 to 157 atoms): 15 to 19 s each on one H100.", "ωB97M-V single point in our DFT code, with a search for lower electronic states, 2 runs (155 to 157 atoms): 23 to 26 s each on one H100.", "rev-vdW-DF2 single point of a molecule in our DFT code, with a search for lower electronic states (2 atoms): 41 s on 8 vCPUs (Intel Xeon).", "RPBE single point of a molecule in our DFT code, with a search for lower electronic states (2 atoms): 6 s on 8 vCPUs (Intel Xeon).", "HSE06-D3(BJ) single point of a molecule in our DFT code, with a search for lower electronic states (2 atoms): 12 s on 8 vCPUs (Intel Xeon).", "ωB97M-V single point of a molecule in our DFT code, with a search for lower electronic states (2 atoms): 37 s on 8 vCPUs (Intel Xeon).", "HSE06-D3(BJ) single point in our DFT code, with a search for lower electronic states (157 atoms): 183 s on 16 vCPUs (AMD EPYC).", "ωB97M-V single point in our DFT code, with a search for lower electronic states (157 atoms): 611 s on 16 vCPUs (Intel Xeon 6975P-C).", "rev-vdW-DF2 single points on 5 structures in our DFT code, with a search for lower electronic states (157 atoms): 705 s on 16 vCPUs (Intel Xeon).", "RPBE single points on 5 structures in our DFT code, with a search for lower electronic states (157 atoms): 121 s on 16 vCPUs (AMD EPYC).", "HSE06-D3(BJ) single points on 5 structures in our DFT code, with a search for lower electronic states (157 atoms): 1,631 s on 16 vCPUs (Intel Xeon).", "ωB97M-V single points on 5 structures in our DFT code, with a search for lower electronic states (157 atoms): 3,787 s on 16 vCPUs (AMD EPYC).", "r²SCAN+rVV10 force constants by finite differences in our DFT code, 7 runs (155 to 157 atoms): 299 to 927 s each on 16 vCPUs (AMD EPYC, Intel Xeon).", "r²SCAN+rVV10 force constants by finite differences in our DFT code (2 atoms): 29 s on 8 vCPUs (Intel Xeon)."]}